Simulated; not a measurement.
{"title": "The resistivity that dilute Ni adds to Al3Sc", "method": "Plane-wave PAW DFT in our DFT code, at 570 eV with a Fermi–Dirac smearing of 0.1 eV. In a small cell of 64 sites, r²SCAN relaxed each defect from one or more shaken starts with no symmetry, and the lowest end was searched for lower electronic and magnetic states in each functional but LAK, which is run without spin, and only where r²SCAN finds no moment. A moment that gains under 0.01 eV is dropped. That form, and up to two within 0.2 eV of it, were then relaxed with their symmetry held in a large cell of 216 sites at the crystal's own lattice, which chose between them. The resistivity is that of a lone defect in the infinite metal, to all orders in the large cell's self-consistent potential (on 4×4×4 k-points), and is averaged over its equivalent sites and orientations. One at.% is one defect for each 100 of the crystal's atoms. PBEsol, RPBE and LAK take the same structure, scaled to their own volume of the crystal. It's the cold, dilute limit, with no phonons, clusters or Kondo effect, and with no spin–orbit coupling unless that is named.", "our tests": "In our r²SCAN tests on about ten symmetric defects in six good metals, a denser mesh or a smearing of 0.04 eV changed the resistivity by at most 2%, and a cell of half the size by at most 4% (or 5% for one very weak scatterer). On 28 impurities' places, about twice as many fresh starts of the same kinds found nothing lower by more than about 0.01 eV, but other kinds of start often did. The functionals' spread is no bound on the error. Where H, B, C, N, O, F, P, S, Cl or Ar stands for a host atom, it was also searched from farther off that site. That found a lower form or pair at about one site in five, as their records say. Other guests had that search only in a few roomy hosts. About 600 of the searched sites also had a wider search in VASP, which led to a still lower form or pair at about 4% of them, so some of the rest probably have one too.", "lab check": "This method passed its lab check on elemental metals. The main method differed from the measured residual resistivities of 67 solutes and vacancies, in 12 elemental metals, by 30% on average, where our limit for passing is 35%. The 6 vacancies were off by a factor of 1.6 on average (5 too high), and the 12 solutes in cobalt by a factor of 1.6 on average (11 too low). The worst was a magnetic solute, too low by a factor of 4.9 in r²SCAN, but within a quarter in three other functionals. The main method differed from 6 less certain values, among them Ru's only two, by a factor of 2.3 on average. We found no measurement for Rh, Ir or a compound.", "host": {"formula": "Al3Sc", "structure": "L12", "space group": "Pm-3m (221)", "a, b and c in r²SCAN, Å": [4.087, 4.087, 4.087]}, "defects": [{"defect": "Ni bound to a vacancy on the Sc site", "the added resistivity in the dilute limit, in µΩ·cm per at.%, as a mean over directions": {"r²SCAN": 19.3, "PBEsol": 19.8, "RPBE": 19.1, "LAK": 19.1}, "the methods' range, as % of their mean": 4, "that resistivity from the small cell, in r²SCAN": {"relaxed": 18.7, "with the host's atoms left on their sites": 18.8}, "the relaxed defect, in r²SCAN": {"nearest atoms' distances from it, Å (and those of their sites in the perfect crystal)": ["4 Al at 2.40 (2.39)", "4 Al at 2.85 (3.00)"], "largest move of a host atom, Å": 0.15, "distance from the site's middle, Å": 0.8, "swelling of the crystal at a fixed number of sites, Å³, from the stress": -5.4, "Bader charge, e": -2.16, "host atoms' median Bader charges, e": {"Sc": 1.26, "Al": -0.42}}, "search": {"starts": 1}}, {"defect": "Ni on the Al site", "the added resistivity in the dilute limit, in µΩ·cm per at.%, as a mean over directions": {"r²SCAN": 10.3, "PBEsol": 9.88, "RPBE": 9.51, "LAK": 10.8}, "the methods' range, as % of their mean": 13, "that resistivity from the small cell, in r²SCAN": {"relaxed": 10.7, "with the host's atoms left on their sites": 12.6}, "the relaxed defect, in r²SCAN": {"nearest atoms' distances from it, Å (and those of their sites in the perfect crystal)": ["8 Al at 2.77 (2.89)", "4 Sc at 2.92 (2.89)"], "largest move of a host atom, Å": 0.12, "swelling of the crystal at a fixed number of sites, Å³, from the stress": -6.2, "Bader charge, e": -1.17, "host atoms' median Bader charges, e": {"Sc": 1.26, "Al": -0.42}}, "search": {"starts": 1}}], "where it sits": {"about": "Each place's energy over the lowest one's, in eV, with any host atom that it replaces returned to the crystal. Vibrations are left out, and this doesn't say how much dissolves. The energies depend on the host's chemical potentials, and are given at the two outer bounds, where one of its own point defects costs nothing. A compound that forms a second phase first can stop an eV or more short of either. A functional is left out if those defects lack it, or if in it they would form by themselves. A place that is lowest at both bounds is lowest at any composition, and otherwise these don't settle it.", "at the bound that is rich in Al": {"bound to a vacancy on the Sc site": {"r²SCAN": 0.0, "PBEsol": 0.0, "RPBE": 0.0}, "on the Al site": {"r²SCAN": 0.31, "PBEsol": 0.38, "RPBE": 0.24}}, "at the bound that is rich in Sc": {"bound to a vacancy on the Sc site": {"r²SCAN": 3.15, "PBEsol": 3.0, "RPBE": 2.73}, "on the Al site": {"r²SCAN": 0.0, "PBEsol": 0.0, "RPBE": 0.0}}, "halfway between those": {"bound to a vacancy on the Sc site": {"r²SCAN": 1.42, "PBEsol": 1.31, "RPBE": 1.25}, "on the Al site": {"r²SCAN": 0.0, "PBEsol": 0.0, "RPBE": 0.0}}}, "series": ["The resistivity of Ni in place of an atom in conductors for wiring", "The resistivity of foreign atoms on the Sc site of Al3Sc", "The resistivity of foreign atoms on the Al site of Al3Sc"], "structures, in r²SCAN": {"crystal": {"primitive vectors, Å": [[4.0871, 0.0, 0.0], [0.0, 4.0871, 0.0], [0.0, 0.0, 4.0871]], "atoms, Å": ["Sc 0 0 0", "Al 0 2.0435 2.0435", "Al 2.0435 0 2.0435", "Al 2.0435 2.0435 0"], "supercell, in primitive vectors": [[3, 0, 3], [0, 3, 3], [-3, 0, 3]]}, "Ni bound to a vacancy on the Sc site": {"place in the crystal, Å": [0.0, 0.0, 0.0], "nearest atoms, from there": ["Ni 0 0.8 0", "Al 1.937 0.001 1.937", "Al 1.937 0.001 -1.937", "Al -1.937 0.001 -1.937", "Al -1.937 0.001 1.937", "Al -1.981 -2.015 0", "Al 0 -2.015 -1.981", "Al 0 -2.015 1.981", "Al 1.981 -2.015 0", "Al 0 2.057 2.047", "Al 2.047 2.057 0", "Al 0 2.057 -2.047", "Al -2.047 2.057 0", "Sc 4.099 -0.002 0", "Sc 0 -0.002 4.099", "Sc 0 -0.002 -4.099", "Sc -4.099 -0.002 0", "Sc 0 4.112 0", "Sc 0 -4.123 0"]}, "Ni on the Al site": {"place in the crystal, Å": [0.0, 2.044, 2.044], "nearest atoms, from there": ["Ni 0 0 0", "Al -1.959 0 1.96", "Al 1.959 -1.96 0", "Al 1.959 0 -1.96", "Al 1.959 0 1.96", "Al 1.959 1.96 0", "Al -1.959 -1.96 0", "Al -1.959 0 -1.96", "Al -1.959 1.96 0", "Sc 0 -2.067 -2.067", "Sc 0 -2.067 2.067", "Sc 0 2.067 2.067", "Sc 0 2.067 -2.067", "Al 0 0 4.081", "Al 0 0 -4.081", "Al 0 4.081 0", "Al 0 -4.081 0", "Al 4.09 0 0", "Al -4.09 0 0", "Sc 4.072 -2.036 -2.036", "Sc 4.072 2.036 -2.036", "Sc 4.072 2.036 2.036", "Sc -4.072 -2.036 2.036", "Sc 4.072 -2.036 2.036", "Sc -4.072 -2.036 -2.036", "Sc -4.072 2.036 -2.036", "Sc -4.072 2.036 2.036"]}}, "run_times": ["r²SCAN relaxation of the perfect crystal in our DFT code (4 atoms): 6 s on 8 vCPUs (AMD EPYC).", "r²SCAN relaxations from several starts, without symmetry, in our DFT code, 2 runs (64 atoms): 367 to 383 s each on 16 vCPUs (AMD EPYC).", "r²SCAN search for lower electronic states in our DFT code, 2 runs (64 atoms): 169 to 204 s each on 16 vCPUs (AMD EPYC).", "PBEsol stresses of the perfect crystal, for its volume, in our DFT code (4 atoms): 9 s on 8 vCPUs (AMD EPYC).", "PBEsol search for lower electronic states in our DFT code, 2 runs (64 atoms): 61 to 87 s each on 16 vCPUs (AMD EPYC).", "RPBE stresses of the perfect crystal, for its volume, in our DFT code (4 atoms): 8 s on 8 vCPUs (AMD EPYC).", "RPBE search for lower electronic states in our DFT code, 2 runs (64 atoms): 58 to 80 s each on 16 vCPUs (AMD EPYC).", "r²SCAN relaxation in our DFT code, 2 runs (216 atoms): 82 to 216 s each on 16 vCPUs (AMD EPYC).", "r²SCAN residual resistivity in our DFT code, in which at least one calculation stopped for want of memory: 250 s on 16 vCPUs (AMD EPYC).", "r²SCAN residual resistivity in our DFT code (216 atoms): 24 s on one H200.", "PBEsol residual resistivity in our DFT code, in which at least one calculation stopped for want of memory: 271 s on 16 vCPUs (AMD EPYC).", "PBEsol residual resistivity in our DFT code (216 atoms): 22 s on one H200.", "RPBE residual resistivity in our DFT code, 2 runs (216 atoms): 218 to 392 s each on 16 vCPUs (AMD EPYC).", "LAK stresses of the perfect crystal, for its volume, in our DFT code (4 atoms): 9 s on 8 vCPUs (AMD EPYC).", "LAK residual resistivity in our DFT code, 2 runs (216 atoms): 239 to 288 s each on 16 vCPUs (AMD EPYC).", "r²SCAN residual resistivity in our DFT code, 5 runs (64 to 216 atoms): 34 to 344 s each on 16 vCPUs (AMD EPYC).", "r²SCAN single point on the perfect supercell in our DFT code, 2 runs (64 to 216 atoms): 6 to 18 s each on 16 vCPUs (AMD EPYC).", "PBEsol single point on the perfect supercell in our DFT code (216 atoms): 18 s on 16 vCPUs (AMD EPYC).", "RPBE single point on the perfect supercell in our DFT code (216 atoms): 18 s on 16 vCPUs (AMD EPYC).", "r²SCAN stresses of the perfect crystal, for its volume, in our DFT code (4 atoms): 10 s on 8 vCPUs (AMD EPYC).", "PBEsol residual resistivity in our DFT code (216 atoms): 249 s on 16 vCPUs (AMD EPYC)."]}